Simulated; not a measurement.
{"formula": "Al2B12H12", "space_group": "Fm-3", "property": "refractive index and optical absorption", "method": {"name": "r²SCAN by independent particles, moved to HSE06's gap, without excitons, local fields, phonons or spin–orbit coupling", "program": "dft", "known_error": "In our tests on three crystals of molecules or rare-gas atoms the refractive index was 6 to 9% too high, partly because their relaxed cells are denser than the measured ones."}, "notes": ["The onsets rest on HSE06's gap, which is too narrow in such crystals, and leave out excitons, which lower a real edge and so take back much of that error, or reverse it. In our two tests, that gap lay 0.3 and 0.4 eV above the measured edge of absorption.", "The remaining notes are on the crystal's structure and ground state.", "In a crystal of molecules, the gap in r²SCAN was typically 35 to 45% narrower than by G₀W₀ in our tests."], "values": {"refractive_index_at_long_wavelengths": 1.98, "electronic_permittivity": 3.92, "refractive_index_at_589_nm": 2.06, "abbe_number": 18, "onset_of_direct_absorption_at_1_per_μm_eV": 4.36, "onset_above_band_gap_eV": 0.23, "onset_of_direct_absorption_at_10_per_μm_eV": 4.56, "direct_absorption_at_589_nm_per_μm": 0, "efficiency_of_an_ideal_solar_cell_0.5_μm_thick_by_direct_absorption_percent": 0.0}, "structure": {"cell": {"a": 10.459}, "sites": [["Al", "8c", 0.25, 0.25, 0.25], ["B", "48h", 0, 0.0842, 0.1376], ["H", "48h", 0, 0.1427, 0.2364]], "relaxed_in": "r²SCAN", "starting_structure": "a guess, made by putting other elements into another crystal's structure, and relaxing or resizing it with learned potentials"}, "ground_state": {"method": "r²SCAN", "program": "dft", "energy_above_hull_meV_per_atom": 59, "magnetic_order": "none"}, "notes_on_the_results": {"notes": ["Every transition is moved up by 0.62 eV, which makes the least direct gap 4.35 eV, as in HSE06. The band gap in HSE06 is 4.12 eV, and without phonons nothing is absorbed between the two.", "The transition across r²SCAN's least direct gap, at X, is allowed: its Kane energy 2|p|²/m is 1.81 eV, as a mean over polarisations.", "Up to 11 eV, the mean ε₂, smoothed by 0.1 eV, has peaks of 7.5 at 4.9 eV, 5.0 at 6.2 eV, 5.9 at 8.6 eV and 4.2 at 10.3 eV."]}, "run_times": {"this_property": ["HSE06 single point with band energies (26 atoms, 16 k-points, bands at 1 k-point): 11 s on 16 vCPUs (Intel Xeon).", "r²SCAN single point with independent-particle optics (26 atoms, 4×4×4 k-mesh, 94 bands, k·p interpolation between the k-points): 27 s on 4 vCPUs (Intel Xeon).", "r²SCAN single point with independent-particle optics (26 atoms, 4×4×4 k-mesh, 1 k-point for the optics, 42 empty bands): 10 s on 4 vCPUs (Intel Xeon).", "Together these used 5.4 vCPU-minutes."]}}